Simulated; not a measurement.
{"step": "RhCl2* → RhCl* + Cl*", "covered_by": "I*, 5 in the cell, or 4.9 a nm²", "face": "RhAl(110)", "about": "Part of a network of reactions for the thermal atomic layer deposition of RhAl on itself. The slab was cut from the crystal at rev-vdW-DF2's lattice (a = 2.990 Å), and is 6.4 Å thick, with its lowest 50% of atoms held and Al and Rh outermost. In rev-vdW-DF2 it had the lowest surface energy of 8 endings of 5 low-index faces that aren't polar, each in its smallest cell, at chemical potentials midway between those of the film's equilibria with its two neighbouring solids. In rev-vdW-DF2's tests of this slab with Cl, CO and an adatom, a finer k-mesh than the energies' moved an energy of adsorption by up to 0.04 eV (2.3%), a wider cell (where the site was the same) by 0.009 eV (0.5%), and more held layers by 0.06 eV (3.7%), where the percentages are of those energies' mean size.", "method": "Plane-wave PAW DFT in our DFT code. rev-vdW-DF2 made the structures and vibrations, from starts that learned potentials proposed, and r²SCAN+rVV10, optB88-vdW and RPBE are single points on those structures. optB88-vdW is close kin to rev-vdW-DF2, so their agreement shows little. RPBE has no dispersion, so it binds large fragments too weakly, to the slab and to each other. A star marks what is adsorbed. Energies are electronic, with no zero-point energy unless they say so. PET-MAD ran with D3 dispersion. The slab is Al32Rh32, with its lowest 32 atoms held, in a cell of 1.01 nm² by 22.5 Å, with a dipole correction. Its k-mesh is 2×2 shifted for structures and 3×3 for energies, which are extrapolated from a Gaussian smearing of 0.2 eV. Each energy had a search for lower electronic states. rev-vdW-DF2's also tested for a magnet, and the other methods have spin only where it found one. In a bond or a structure the slab's atoms are marked (s) and the layer's (l), and z is from the slab's highest atom under the layer alone. Atoms count as bonded within 1.22 times the sum of their covalent radii plus 0.1 Å, and hollows of different stacking aren't told apart. Wavenumbers are with the slab held still, so by the reduced mass the stretch of a bond to one of its atoms is too low, by up to about half where that atom is much the lighter. The layer is held still too, so the stretch of a heavy atom's bond to one of its light atoms can be several times too low. The layer's copies are spectators, and whatever the equation names is added to them. Every structure has that same count, which stay whole on the slab but are arranged anew, and its energy is taken against the layer alone, as its own search arranged it, which needn't be the lowest way. What is added can squeeze the spectators into the rest of a small cell, which can cost more than on a wide face at this coverage. Only a metal atom that is added, bare or in a complex, may bond to spectators, and not if one of its ligands is their like. Any other bond to one counts as another species, and so as another step. Whether such a layer would form, or last at a process's temperature, isn't tested here. Each reactant and product is at its lowest found, in a cell of its own with the whole layer.", "the_layer_alone_in_rev-vdW-DF2": {"copies_by_their_bonds": {"I to 1 Al and 2 Rh": 3, "I to 1 Al and 1 Rh": 2}}, "search": "The learned potential PET-MAD began 18 scans and 40 guesses with the bonds half made, tried tops in 96 further arrangements of the spectators, and refined the lowest. DFT tried 3 of its lowest paths, and a lower one may exist. Moves between sites, of the spectators too, are taken to be faster than the step.", "known_errors": ["Against 15 barriers of small molecules on Ru, Rh, Ir and NiAl, derived from measurements (three are those of functionals that match molecular beams, one of them RPBE), the mean absolute error was 0.41 eV (46% of the mean size) in rev-vdW-DF2, 0.50 (55%) in r²SCAN+rVV10, 0.35 (39%) in optB88-vdW and 0.16 (18%) in RPBE. On average rev-vdW-DF2 put the 7 from the gas 0.56 eV (77%) too low, the 5 splittings on the surface 0.29 eV (31%) too low and the 3 recombinations 0.28 eV (22%) too high. In rev-vdW-DF2, 29 differences between them of over 0.2 eV (0.87 on average) were 58% off, and 86% had the right sign. So rev-vdW-DF2 missed our pass mark (0.2 eV and 25%, with differences under 50% off and 85% right in sign). RPBE met it. Trends between faces are barely tested. No measured case had a halogen, a precursor or a large ligand, or was on Mo or a silicide.", "In all 26 whole reactions that were checked against tabulated enthalpies (of metal halides, carbonyls and RuO₄), all four methods put the way from the gaseous precursor to the film too far uphill, by a mean 1.6 to 1.9 eV a molecule (47% to 57% of the mean size). Their spread doesn't show this error, and how it's shared among the steps is unknown.", "That check is of clean faces. Among spectators only two values were checked, water's binding among O on Ru and CO's barrier to burning among O on Rh (with 0.44 of a layer, against the measured 0.5), and the mean absolute error was 0.18 eV (20% of the mean size) in rev-vdW-DF2, 0.33 (37%) in r²SCAN+rVV10, 0.18 (21%) in optB88-vdW and 0.27 (30%) in RPBE. These are too few for a pass.", "A lower arrangement may exist. A fragment that is no step's reactant has seldom had such a start.", "Of 161 random states and tops on covered faces, a search twice as long from another seed found one lower by over 0.1 eV for 29 (18%), by 1.12 eV at most, and only a higher one for 25. It found one for 1 of the 2 that had none.", "In 14 random cases with no spin in the narrower cells, VASP's r²SCAN+rVV10 gave the saddles' heights over their two ends within 0.008 eV of this program's on average (1.0% of their mean size), and 0.04 eV at worst."], "outcome": "The top is a saddle that was converged on DFT's forces, with a negative curvature along its mode. DFT relaxations from its two sides gave the structures before and after it. Those could stop at 0.05 eV/Å, so either may be a shelf and no true minimum.", "top_above_the_reactants_eV": {"covered": {"rev-vdW-DF2": 0.26, "r²SCAN+rVV10": 0.28, "optB88-vdW": 0.27, "RPBE": 0.27, "range": "0.02 eV, 7% of their mean size (0.02 eV without RPBE)"}, "clean": {"rev-vdW-DF2": 0.35, "r²SCAN+rVV10": 0.36, "optB88-vdW": 0.33, "RPBE": 0.33}}, "top_above_the_products_eV": {"covered": {"rev-vdW-DF2": 0.71, "r²SCAN+rVV10": 0.77, "optB88-vdW": 0.75, "RPBE": 0.71, "range": "0.06 eV, 8% of their mean size (0.06 eV without RPBE)"}, "clean": {"rev-vdW-DF2": 0.14, "r²SCAN+rVV10": 0.17, "optB88-vdW": 0.13, "RPBE": 0.14}}, "reaction_energy_eV": {"covered": {"rev-vdW-DF2": -0.45, "r²SCAN+rVV10": -0.49, "optB88-vdW": -0.48, "RPBE": -0.44, "range": "0.05 eV, 11% of their mean size (0.04 eV without RPBE)", "signs": "agree"}, "clean": {"rev-vdW-DF2": 0.22, "r²SCAN+rVV10": 0.18, "optB88-vdW": 0.2, "RPBE": 0.19}}, "rise_of_the_top_from_the_clean_face_eV": {"rev-vdW-DF2": 0.87, "r²SCAN+rVV10": 1.04, "optB88-vdW": 0.84, "RPBE": 1.29, "range": "0.45 eV, 45% of their mean size (0.20 eV without RPBE)", "signs": "agree"}, "rates": {"about": "By transition-state theory, at kT/h over the highest in free energy of the top and the two sides, with no tunnelling, diffusion or count of equivalent paths. Where two fragments meet, a constant is per site, and is to be multiplied by both coverages. The adsorbate's atoms vibrate harmonically on a rigid slab, with imaginary modes and those under 50 cm⁻¹ raised to that, which understates the entropy of what is loosely bound. They leave out the layer's own vibrations and the entropy of its arrangements.", "°C": [200, 300, 400], "forward": {"rev-vdW-DF2_zero_point_change_to_the_top_eV": -0.02, "rev-vdW-DF2_prefactor_over_the_top_at_300_°C_per_s": "6.4e+12", "log10_rate_constant_per_s": {"rev-vdW-DF2": [10.2, 10.7, 11.0], "r²SCAN+rVV10": [10.0, 10.5, 10.9], "optB88-vdW": [10.2, 10.6, 11.0], "RPBE": [10.1, 10.6, 11.0], "range": [0.2, 0.2, 0.1], "range_without_RPBE": [0.2, 0.2, 0.1]}}, "backward": {"rev-vdW-DF2_zero_point_change_to_the_top_eV": -0.01, "rev-vdW-DF2_prefactor_over_the_top_at_300_°C_per_s": "3.1e+12", "log10_rate_constant_per_s": {"rev-vdW-DF2": [5.0, 6.3, 7.2], "r²SCAN+rVV10": [4.4, 5.8, 6.8], "optB88-vdW": [4.6, 6.0, 7.0], "RPBE": [5.0, 6.3, 7.2], "range": [0.6, 0.5, 0.4], "range_without_RPBE": [0.6, 0.5, 0.4]}}}, "in_rev-vdW-DF2": {"apart": {"RhCl2*": "Rh to 1 Al and 1 Rh; Cl to 1 Al; Cl to 1 Rh; Rh to a spectator's I (×2)", "RhCl*": "Rh to 2 Al and 2 Rh; Cl to 1 Rh; Rh to a spectator's I", "Cl*": "Cl to 1 Al and 1 Rh"}, "along_the_path": {"before": {"eV_against_the_top_on_the_structures_mesh": -0.24, "parting_Rh1–Cl3_Å": 2.37, "bonded": "Rh to 1 Al and 1 Rh; Cl to 1 Al; Cl to 1 Al and 1 Rh; Rh to a spectator's I (×2)"}, "top": {"eV_against_the_top_on_the_structures_mesh": 0.0, "parting_Rh1–Cl3_Å": 2.97, "bonded": "Rh to 2 Al and 1 Rh; Cl to 1 Al; Cl to 1 Al and 1 Rh; Rh to a spectator's I (×2)"}, "after": {"eV_against_the_top_on_the_structures_mesh": -0.01, "parting_Rh1–Cl3_Å": 3.32, "bonded": "Rh to 2 Al and 1 Rh; Cl to 1 Al; Cl to 1 Al and 1 Rh; Rh to a spectator's I (×2)"}}, "at_the_top": {"bonds_to_the_slab_Å": {"Rh1–Al(s)": [2.44, 2.88], "Rh1–Rh(s)": [2.84], "Cl2–Al(s)": [2.33], "Cl3–Al(s)": [2.43], "Cl3–Rh(s)": [2.55]}, "own_bonds_Å": {"Rh1–Cl2": 2.38}, "bader_charge_e": -1.53, "bader_charges_e": {"Rh1": -0.22, "Cl2": -0.67, "Cl3": -0.64}, "work_function_eV": {"the_layer_alone": 4.95, "with_it": 4.99}, "wavenumbers_cm-1": "56 92 119 131 140 152 182 201 280", "to_the_nearest_spectators_Å": ["Rh1–I(l) 2.56", "Rh1–I(l) 2.64", "Cl2–I(l) 3.45"], "structure_Å": "Rh1 0.00 0.00 2.09; Cl2 -0.99 -2.11 2.57; Cl3 -2.89 0.69 2.03; Al(s) 0.93 0.39 -0.13; Al(s) -0.79 -2.06 0.25; Rh(s) -1.67 0.38 -0.18; Al(s) -4.24 0.37 0.03; I(l) 0.50 2.49 2.45; I(l) 2.54 -0.68 2.29; I(l) 1.22 -4.74 2.30"}}, "doubts": ["Some of these results are doubtful; see the notes after them."], "notes_on_the_results": {"doubts": ["On a rigid slab the saddle has no imaginary mode, so its lowest one is left out of the rates."]}, "run_times": ["a search for a fragment's layers with the learned potential PET-MAD (74 atoms): 1,069 s on 16 vCPUs (AMD EPYC).", "anneals by molecular dynamics, and relaxations with a learned potential, and not DFT (69 atoms): 113 s on one shared H100.", "relaxations with a learned potential, and not DFT (69 atoms): 1 s on one shared H100.", "rev-vdW-DF2 relaxation of a slab in our DFT code, 5 runs (69 atoms): 44 to 94 s each on 16 vCPUs (AMD EPYC).", "rev-vdW-DF2 single point on a slab in our DFT code, with a search for lower electronic states, 3 runs (69 to 72 atoms): 41 to 327 s each on 16 vCPUs (AMD EPYC, Intel Xeon).", "a search for a fragment's poses with the learned potential PET-MAD (67 atoms): 175 s on 16 vCPUs (AMD EPYC).", "a search for a step's saddles with the learned potential PET-MAD, 2 runs (67 to 72 atoms): 302 to 1,556 s each on 16 vCPUs (AMD EPYC, Intel Xeon).", "a search for a fragment's poses among spectators with the learned potential PET-MAD (72 atoms): 215 s on 16 vCPUs (Intel Xeon).", "rev-vdW-DF2 search for a saddle and its ends in our DFT code, with the learned potential PET-MAD choosing the steps (72 atoms): 768 s on 16 vCPUs (AMD EPYC).", "r²SCAN+rVV10 single point on a slab in our DFT code, with a search for lower electronic states, 2 runs (69 to 72 atoms): 86 to 113 s each on 16 vCPUs (AMD EPYC).", "optB88-vdW single point on a slab in our DFT code, with a search for lower electronic states, 2 runs (69 to 72 atoms): 30 to 37 s each on 16 vCPUs (AMD EPYC).", "RPBE single point on a slab in our DFT code, with a search for lower electronic states, 2 runs (69 to 72 atoms): 27 to 61 s each on 16 vCPUs (AMD EPYC, Intel Xeon).", "rev-vdW-DF2 force constants of an adsorbate by finite differences in our DFT code (72 atoms): 225 s on 16 vCPUs (Intel Xeon)."]}